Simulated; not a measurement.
{"formula": "HfNBr", "space_group": "R-3m", "property": "lattice thermal conductivity", "of": {"temperature_K": 600}, "method": {"name": "the phonons' Boltzmann equation with three-phonon, four-phonon and isotope scattering, and wave-like tunnelling between branches, on forces from r²SCAN+rVV10", "program": "The DFT code, phono3py 4.13 and FourPhonon 1.3, with our own scripts for the force constants", "known_error": "In our test of r²SCAN+rVV10 near 300 K on 14 crystals of layers or chains, and none of molecules, it was typically a factor of 1.4 from the measured value, and mostly too high."}, "notes": ["The crystal is taken as perfectly ordered, and any mixing of its elements on one kind of site, as in a solid solution, would usually lower the conductivity, and greatly if their masses differ widely.", "The conductivity is a mean over directions, for the perfect lattice as it is at 0 K, whether or not that survives to this temperature.", "The force constants were fitted to the forces in 124 randomly displaced supercells, with Born charges found by perturbation theory with r²SCAN.", "Across weak bonds the value is the least sure: in three layered crystals, other random supercells moved it by 11 to 24%, and the ratio of the best direction to the worst by up to 37%.", "The strongest bonds set the cubic forces' share, which says little of a loosely held atom.", "The carriers' medians are weighted by the heat that each mode carries, and that of the free path needn't be the product of the other two. These medians follow whichever modes still carry the heat, so more scattering can raise them.", "The carriers' speed along a direction is only its part that way, and the figures that name no direction are of the mean.", "Branches are counted from the lowest at each wavevector.", "The phonons' mesh has 2,025 wavevectors, and a listed mode's share of the heat is that of all its equivalent wavevectors together. The modes nearest Γ also stand for the longer waves that the mesh misses, so their shares, and those of the lowest frequencies, depend on the mesh.", "Tunnelling between branches is in the conductivity, and is left out of the shares of the heat and of the medians.", "The grains' walls are taken to scatter every phonon. The values by axis within one grain include tunnelling.", "Wavevectors q are in the reciprocal axes of the conventional cell.", "The values leave out spin–orbit coupling.", "The remaining notes are on the crystal's structure and ground state.", "The gap in r²SCAN+rVV10 is typically 20 to 30% too narrow, by our tests."], "caution": "Some of these results are doubtful; see the notes after them.", "values": {"conductivity_W_per_m_K": 6.3, "conductivity_by_axis_W_per_m_K": {"a": 9.1, "b": 9.1, "c": 0.78}, "isotopically_pure_conductivity_W_per_m_K": 6.4, "conductivity_in_100_nm_grains_W_per_m_K": 4.9, "conductivity_by_axis_within_one_100_nm_grain_W_per_m_K": {"a": 7.2, "b": 7.2, "c": 0.45}, "frequency_below_which_heat_is_carried_in_100_nm_grains_cm-1": {"50%": 88, "90%": 190}, "percent_of_heat_by_the_lowest_three_branches_in_100_nm_grains": 69, "lattice_thermal_diffusivity_mm2_per_s": 3.0, "isochoric_heat_capacity_MJ_per_m3_K": 2.13, "heat_carriers": {"median_free_path_nm": 18, "median_speed_km_per_s": 2.4, "median_lifetime_ps": 6.8, "percent_of_heat_capacity_that_carries_half_the_heat": 3.7}, "heat_carriers_along_the_best_direction": {"median_speed_km_per_s": 2.1, "median_lifetime_ps": 6.6, "percent_of_heat_capacity_that_carries_half_the_heat": 2.6}, "heat_carriers_along_the_worst_direction": {"median_speed_km_per_s": 1.4, "median_lifetime_ps": 48, "percent_of_heat_capacity_that_carries_half_the_heat": 0.07}, "frequency_below_which_heat_is_carried_cm-1": {"50%": 77, "90%": 162}, "percent_of_heat_by_frequency_cm-1": {"0 to 50": 32, "50 to 100": 35, "100 to 150": 22, "150 to 200": 4, "200 to 250": 2, "250 to 300": 0, "300 to 350": 0, "350 to 400": 0, "400 to 450": 1, "over 450": 5}, "percent_of_heat_by_branch": {"1": 23, "2": 28, "3": 24, "4": 3, "5": 3, "6": 3, "7 to 18": 16}, "modes_that_carry_the_most_heat": [{"branch": 3, "at": "q = (1/15, 0, 0)", "equivalent_wavevectors": 6, "frequency_cm-1": 34, "speed_km_per_s": 4.7, "lifetime_ps": 22, "percent_of_heat": 2.0}, {"branch": 3, "at": "q = (1/15, 0, 1/3)", "equivalent_wavevectors": 6, "frequency_cm-1": 35, "speed_km_per_s": 4.7, "lifetime_ps": 21, "percent_of_heat": 1.6}, {"branch": 3, "at": "q = (0, 1/15, 1/3)", "equivalent_wavevectors": 6, "frequency_cm-1": 34, "speed_km_per_s": 4.7, "lifetime_ps": 19, "percent_of_heat": 1.4}, {"branch": 2, "at": "q = (1/15, 0, 0)", "equivalent_wavevectors": 6, "frequency_cm-1": 18, "speed_km_per_s": 2.5, "lifetime_ps": 47, "percent_of_heat": 1.2}, {"branch": 3, "at": "q = (1/15, 0, 2/3)", "equivalent_wavevectors": 6, "frequency_cm-1": 36, "speed_km_per_s": 4.5, "lifetime_ps": 21, "percent_of_heat": 1.1}, {"branch": 3, "at": "q = (1/15, 1/15, 1/3)", "equivalent_wavevectors": 12, "frequency_cm-1": 58, "speed_km_per_s": 4.3, "lifetime_ps": 12, "percent_of_heat": 1.1}, {"branch": 3, "at": "q = (0, 0, 1/3)", "equivalent_wavevectors": 2, "frequency_cm-1": 9, "speed_km_per_s": 2.4, "lifetime_ps": 300, "percent_of_heat": 1.1}, {"branch": 1, "at": "q = (1/15, 0, 0)", "equivalent_wavevectors": 6, "frequency_cm-1": 10, "speed_km_per_s": 2.1, "lifetime_ps": 59, "percent_of_heat": 1.1}], "heat_capacity_weighted_anharmonic_linewidth_percent_of_frequency": 1.5, "cubic_forces_at_classical_thermal_displacements_percent_of_harmonic": 18, "four_phonon_percent_of_heat_carrying_phonons_scattering": 14, "tunnelling_percent_of_conductivity": 2}, "structure": {"cell": {"a": 3.603, "c": 29.341}, "sites": [["Hf", "6c", 0, 0, 0.2107], ["N", "6c", 0, 0, 0.1373], ["Br", "6c", 0, 0, 0.3887]], "relaxed_in": "r²SCAN+rVV10", "starting_structure": "a calculated one from the Materials Project"}, "ground_state": {"method": "r²SCAN+rVV10", "program": "dft", "energy_above_hull_meV_per_atom": 0, "magnetic_order": "none"}, "notes_on_the_results": {"notes": ["The conductivity would be 30% higher without four-phonon scattering, and 8% lower in the relaxation-time approximation. The rise without four-phonon scattering is more than those collisions' share suggests, partly since it rests on modes with little other scattering, which are sampled coarsely.", "Our own correction for the longest sound waves, which phono3py's mesh samples poorly, gives 5% of the conductivity.", "By the fitted force constants, the lowest optical mode at Γ is 83 cm⁻¹, moving the atoms mostly perpendicular to c, with 84% of its kinetic energy on Br and 15% on Hf; and the lowest mode of the waves that double the cell, at q = (0, 0, 3/2), is 12 cm⁻¹, moving the atoms mostly perpendicular to c, with 67% of its kinetic energy on Hf and 28% on Br. Under 40 cm⁻¹ the fit can be off by tens of cm⁻¹, and can hide a weak instability. A mode can be low because its atoms are heavy, so these shares needn't show which atom is held most loosely.", "A separate calculation of its harmonic spectrum, by frozen waves, found no imaginary mode at its own wavevectors."]}, "run_times": {"this_property": ["Drawing of randomly displaced supercells: 1 s on 4 vCPUs (AMD EPYC).", "r²SCAN+rVV10 single point, 126 runs: from 7 s (18 atoms, 2×2×2 k-mesh) to 23 s (30 atoms, 2×2×2 k-mesh) on 4 vCPUs (AMD EPYC), summing to 30 min.", "r²SCAN+rVV10 single point, 2 runs (30 atoms, 12 k-points): 10 to 11 s each on 16 vCPUs (AMD EPYC).", "r²SCAN DFPT permittivity and Born charges with their ground state (6 atoms, 169 k-points, further k-points of its own for the field's response): 20 s on 4 vCPUs (AMD EPYC).", "phono3py and FourPhonon, phonon Boltzmann transport with three-phonon scattering and randomly sampled four-phonon processes, after a fit of force constants to given forces (6 atoms, 2,025 three-phonon q-points): 2.8 min on 16 vCPUs (AMD EPYC).", "Together these used 2.9 vCPU-hours."]}}